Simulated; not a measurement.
{"formula": "RbNa3Tl2I6", "space_group": "C2/m", "property": "orbital make-up of the electronic states", "method": {"name": "r²SCAN+rVV10, with Löwdin's projections of the states", "program": "our DFT code", "known_error": "In our tests on 61 crystals, our DFT code and VASP agreed within 0.05 eV on a centre and 1 point on a share nine times in ten, but another choice of orbitals often changes a share by 10 to 60% of itself, and typically moves a centre by 0.1 eV, or by 0.3 for an early metal's d and 0.7 for a metal's p."}, "notes": ["Our DFT code projects the states on free atoms' orbitals, made orthogonal by Löwdin's method, and our own script averages over energy, so counts and shares are approximate.", "A shell's centre is the mean energy of the middle 80% of its filled states, over all its element's atoms, and its marks are the means around their 10% and 90% points. Its count includes its share of the bonds, so a formally empty shell has one too.", "Energies are from the valence-band top, and states are counted down to −17 eV. A shell may have gaps between its marks, so its centre is a mean and needn't be a level. Weight in a distant band can pull a mark far out, and the centre too.", "The shares of the highest filled and the lowest empty state are means over any states that are degenerate with them. Those within 0.3 eV can differ, since a flatter band nearby can outweigh that state.", "The rest of the states lies in shells that aren't named, such as most elements' outer s, or in no orbital, as between the atoms. Most metals' empty p shells aren't projected on, so their neighbours' counts and shares take in part of that weight.", "These states are calculated without spin–orbit coupling, which would split I 5p, Rb 4p and Tl 6p.", "The remaining notes are on the crystal's structure and ground state.", "Without spin–orbit coupling, the gap in r²SCAN+rVV10 of a halide of Tl or Pb is typically about 10% too narrow.", "With spin–orbit coupling a gap in r²SCAN+rVV10 is usually too narrow, so it needn't be nearer the real one than the gap without."], "structure": {"cell": {"a": 20.973, "b": 4.696, "c": 9.667, "beta": 105.71}, "sites": [["Rb", "2a", 0, 0, 0], ["Na", "2c", 0, 0, 0.5], ["Na", "4i", 0.3334, 0, 0.1675], ["Tl", "4i", 0.3323, 0, 0.6648], ["I", "4i", 0.1616, 0, 0.5973], ["I", "4i", 0.1754, 0, 0.0708], ["I", "4i", 0.4937, 0, 0.2724]], "relaxed_in": "r²SCAN+rVV10", "starting_structure": "a calculated one from the Alexandria database"}, "values": {"filled_shells": {"Rb 4p": {"electrons_per_atom": 6.0, "centre_eV": -10.19, "lower_mark_eV": -10.4, "upper_mark_eV": -10.1}, "Tl 6s": {"electrons_per_atom": 2.0, "centre_eV": -4.04, "lower_mark_eV": -4.8, "upper_mark_eV": -0.5}, "Tl 6p": {"electrons_per_atom": 0.9, "centre_eV": null, "lower_mark_eV": null, "upper_mark_eV": -1.3}, "I 5p": {"electrons_per_atom": 5.6, "centre_eV": -1.47, "lower_mark_eV": -2.5, "upper_mark_eV": -0.7}}, "shares_within_0.3_eV_of_the_valence_band_top_percent": {"I 5p": 77, "Tl 6s": 21, "Tl 6p": 1, "the rest": 2}, "shares_within_0.3_eV_of_the_conduction_band_bottom_percent": {"Tl 6p": 69, "I 5p": 12, "the rest": 19}, "shares_of_the_highest_filled_state_percent": {"I 5p": 77, "Tl 6s": 22, "the rest": 1}, "shares_of_the_lowest_empty_state_percent": {"Tl 6p": 72, "I 5p": 12, "the rest": 16}}, "ground_state": {"method": "r²SCAN+rVV10", "program": "our DFT code", "energy_above_hull_meV_per_atom": 19, "magnetic_order": "none"}, "notes_on_the_results": {"notes": ["Part of Tl 6p lies far down, among the s bands, which pull its lower mark down to −11.7 eV, and can pull its centre too, which comes out at −3.29 eV, so neither is given as a value.", "The highest energy at which Rb 4p holds most of the states is −10.02 eV, and the next band begins 5.10 eV above that."]}, "run_times": {"this_property": ["Our DFT code, r²SCAN+rVV10 single point with density of states (12 atoms, 108 k-points, 864-point k-mesh for the density of states): 2.5 min on 16 vCPUs (Intel Xeon)."]}}